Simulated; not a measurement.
{"series": "The ions of Si(NH2)2X2, in the gas", "what_changes": "the ligand X", "about": "These values are gathered from the members' own records, and the series may have further members that aren't given here. A pair of members is compared in the methods that have both. The methods disagree on it if two put it in opposite orders, each by more than any stated margin, and it's otherwise too close to tell if one is within that margin. Signs are counted likewise. A percentage is null where the mean size is within the margin. Agreement between methods doesn't show that they're right.", "quantities": [{"quantity": "the vertical ionisation energy, in eV", "methods_and_checks": ["Single points in PySCF, in a triple-zeta basis with diffuse functions (quadruple zeta for CCSD(T)), on ωB97X-D3(BJ) structures, with a shared spin–orbit shift and, unless the value is vertical, zero-point energy. A member may never have been made. The check that follows covers only the members that are marked as within it. On 58 measured vertical ionisation energies of main-group molecules (all closed-shell, and mostly halides, hydrides and organics), ωB97M-V is off by a mean of 0.14 eV (1.3%), which passes the limit of 3% that was set beforehand, as do its trends."], "members": [{"member": "SiH2(NH2)2 (X = H)", "ωB97M-V": 9.65, "PBE0-D3(BJ)": 9.32, "r²SCAN-D4": 9.09, "B2GP-PLYP-D3(BJ)": 9.62, "CCSD(T)": 9.81}, {"member": "SiMe2(NH2)2 (X = Me)", "ωB97M-V": 9.18, "PBE0-D3(BJ)": 8.81, "r²SCAN-D4": 8.55, "B2GP-PLYP-D3(BJ)": 9.11, "CCSD(T)": 9.35}, {"member": "SiF2(NH2)2 (X = F)", "ωB97M-V": 10.76, "PBE0-D3(BJ)": 10.42, "r²SCAN-D4": 10.16, "B2GP-PLYP-D3(BJ)": 10.71, "CCSD(T)": 10.93}, {"member": "SiCl2(NH2)2 (X = Cl)", "ωB97M-V": 10.37, "PBE0-D3(BJ)": 9.95, "r²SCAN-D4": 9.64, "B2GP-PLYP-D3(BJ)": 10.29, "CCSD(T)": 10.51}], "agreement": {"margin": 0.05, "all methods": {"on_each_member's_sign": {"agree": 4, "disagree": 0}, "on_each_pair's_order": {"agree": 6, "disagree": 0}}, "PBE0-D3(BJ) against ωB97M-V": {"on_each_member's_sign": {"agree": 4, "disagree": 0}, "on_each_pair's_order": {"agree": 6, "disagree": 0}, "mean_difference": -0.365, "mean_absolute_difference_as_percent_of_the_mean_size": 3.7, "mean_absolute_difference_in_changes_between_members_as_percent_of_their_mean_size": 5.5}, "r²SCAN-D4 against ωB97M-V": {"on_each_member's_sign": {"agree": 4, "disagree": 0}, "on_each_pair's_order": {"agree": 6, "disagree": 0}, "mean_difference": -0.63, "mean_absolute_difference_as_percent_of_the_mean_size": 6.3, "mean_absolute_difference_in_changes_between_members_as_percent_of_their_mean_size": 9.9}, "B2GP-PLYP-D3(BJ) against ωB97M-V": {"on_each_member's_sign": {"agree": 4, "disagree": 0}, "on_each_pair's_order": {"agree": 6, "disagree": 0}, "mean_difference": -0.0575, "mean_absolute_difference_as_percent_of_the_mean_size": 0.6, "mean_absolute_difference_in_changes_between_members_as_percent_of_their_mean_size": 3.1}, "CCSD(T) against ωB97M-V": {"on_each_member's_sign": {"agree": 4, "disagree": 0}, "on_each_pair's_order": {"agree": 6, "disagree": 0}, "mean_difference": 0.16, "mean_absolute_difference_as_percent_of_the_mean_size": 1.6, "mean_absolute_difference_in_changes_between_members_as_percent_of_their_mean_size": 1.8}}}, {"quantity": "the adiabatic ionisation energy, in eV", "methods_and_checks": ["Single points in PySCF, in a triple-zeta basis with diffuse functions (quadruple zeta for CCSD(T)), on ωB97X-D3(BJ) structures, with a shared spin–orbit shift and, unless the value is vertical, zero-point energy. A member may never have been made. Each ion has the lowest form that any start reached. Other isomers weren't searched for, and may lie lower. The check that follows covers only the members that are marked as within it. On 34 measured adiabatic ionisation energies of main-group molecules (mostly small hydrides, halides and alkyls, and none of Ga, In, Sn or Zn), ωB97M-V is off by a mean of 0.16 eV (1.6%), which passes the limit of 3% that was set beforehand, as do its trends."], "members": [{"member": "SiH2(NH2)2 (X = H)", "ωB97M-V": 9.04, "PBE0-D3(BJ)": 8.78, "r²SCAN-D4": 8.64, "B2GP-PLYP-D3(BJ)": 8.97, "CCSD(T)": 9.12}, {"member": "SiMe2(NH2)2 (X = Me)", "ωB97M-V": 8.48, "PBE0-D3(BJ)": 8.21, "r²SCAN-D4": 8.06, "B2GP-PLYP-D3(BJ)": 8.43, "CCSD(T)": 8.6}, {"member": "SiF2(NH2)2 (X = F)", "ωB97M-V": 9.74, "PBE0-D3(BJ)": 9.46, "r²SCAN-D4": 9.26, "B2GP-PLYP-D3(BJ)": 9.68, "CCSD(T)": 9.84}, {"member": "SiCl2(NH2)2 (X = Cl)", "ωB97M-V": 9.45, "PBE0-D3(BJ)": 9.19, "r²SCAN-D4": 9.01, "B2GP-PLYP-D3(BJ)": 9.39, "CCSD(T)": 9.53}], "agreement": {"margin": 0.05, "all methods": {"on_each_member's_sign": {"agree": 4, "disagree": 0}, "on_each_pair's_order": {"agree": 6, "disagree": 0}}, "PBE0-D3(BJ) against ωB97M-V": {"on_each_member's_sign": {"agree": 4, "disagree": 0}, "on_each_pair's_order": {"agree": 6, "disagree": 0}, "mean_difference": -0.267, "mean_absolute_difference_as_percent_of_the_mean_size": 2.9, "mean_absolute_difference_in_changes_between_members_as_percent_of_their_mean_size": 1.7}, "r²SCAN-D4 against ωB97M-V": {"on_each_member's_sign": {"agree": 4, "disagree": 0}, "on_each_pair's_order": {"agree": 6, "disagree": 0}, "mean_difference": -0.435, "mean_absolute_difference_as_percent_of_the_mean_size": 4.7, "mean_absolute_difference_in_changes_between_members_as_percent_of_their_mean_size": 6.2}, "B2GP-PLYP-D3(BJ) against ωB97M-V": {"on_each_member's_sign": {"agree": 4, "disagree": 0}, "on_each_pair's_order": {"agree": 6, "disagree": 0}, "mean_difference": -0.06, "mean_absolute_difference_as_percent_of_the_mean_size": 0.7, "mean_absolute_difference_in_changes_between_members_as_percent_of_their_mean_size": 1.4}, "CCSD(T) against ωB97M-V": {"on_each_member's_sign": {"agree": 4, "disagree": 0}, "on_each_pair's_order": {"agree": 6, "disagree": 0}, "mean_difference": 0.095, "mean_absolute_difference_as_percent_of_the_mean_size": 1.0, "mean_absolute_difference_in_changes_between_members_as_percent_of_their_mean_size": 3.3}}}, {"quantity": "the peak of the total cross section for ionisation by electrons, in Å²", "methods_and_checks": ["The binary-encounter-Bethe (BEB) model, on PySCF's Hartree–Fock orbitals with its threshold moved to DFT's ionisation energy, or on G₀W₀'s levels from ωB97X-D3(BJ). Both have core potentials beyond Ne. On 13 measured peak cross sections of main-group molecules (etchants, CO2 and halides of Si, Ga, Ge and Sn), BEB on Hartree–Fock's levels is off by a mean of 1.54 Å² (20.6%), and it misses the limits that were set beforehand (20% in values, 50% in their differences, and 85% of those with the right sign). On those 13, BEB on G₀W₀'s levels is off by 22.7%, and misses the limits too. On 7 more (alcohols, oxides of nitrogen and C2H2), which are too few to judge, the two are off by 12.5% and 20.6%, or 16.1% and 19.5% with a rough value for SiMe4."], "members": [{"member": "SiH2(NH2)2 (X = H)", "BEB on Hartree–Fock's levels": 8.87, "BEB on G₀W₀'s levels": 9.62}, {"member": "SiMe2(NH2)2 (X = Me)", "BEB on Hartree–Fock's levels": 14.0, "BEB on G₀W₀'s levels": 15.5}, {"member": "SiF2(NH2)2 (X = F)", "BEB on Hartree–Fock's levels": 8.97, "BEB on G₀W₀'s levels": 9.93}, {"member": "SiCl2(NH2)2 (X = Cl)", "BEB on Hartree–Fock's levels": 13.5, "BEB on G₀W₀'s levels": 15.0}], "agreement": {"BEB on G₀W₀'s levels against BEB on Hartree–Fock's levels": {"on_each_member's_sign": {"agree": 4, "disagree": 0}, "on_each_pair's_order": {"agree": 6, "disagree": 0}, "mean_difference": 1.18, "mean_absolute_difference_as_percent_of_the_mean_size": 10.4, "mean_absolute_difference_in_changes_between_members_as_percent_of_their_mean_size": 14.0}}}, {"quantity": "the mean static electronic polarisability, in Å³", "methods_and_checks": ["ωB97M-V without its VV10 term, in PySCF, with all electrons in x2c-TZVPPall and diffuse functions. The polarisability is the electronic part alone, from the dipole in small static fields. The check that follows covers only the members that are marked as within it. On 16 measured polarisabilities (of hydrides, halides, three metallocenes and OsO4), ωB97M-V is off by a mean of 0.31 Å³ (3.6%), which passes the limit of 6% that was set beforehand, as do its trends."], "members": [{"member": "SiH2(NH2)2 (X = H)", "ωB97M-V": 6.88}, {"member": "SiMe2(NH2)2 (X = Me)", "ωB97M-V": 10.4}, {"member": "SiF2(NH2)2 (X = F)", "ωB97M-V": 6.07}, {"member": "SiCl2(NH2)2 (X = Cl)", "ωB97M-V": 10.2}]}]}